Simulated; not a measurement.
{"formula": "CsSi3O6(OH)", "space_group": "P2_12_12_1", "property": "refractive index and optical absorption", "method": {"name": "r²SCAN by independent particles, moved to HSE06's gap, without excitons, local fields, phonons or spin–orbit coupling", "program": "dft", "known_error": "In our tests on 54 crystals with direct gaps over 1.2 eV, it missed the refractive index measured below the gap by 3% on average, while Abbe numbers were about a quarter too high, and absorption near the edge was often only half the measured."}, "notes": ["The onsets share the error of HSE06's gap. In our tests on 19 crystals other than halides to which it gave over 6 eV, HSE06 missed the measured gap, mostly an edge of absorption, by 0.65 eV on average, and was usually too narrow.", "The remaining notes are on the crystal's structure and ground state.", "The gap in r²SCAN is typically 20 to 30% too narrow, by our tests."], "structure": {"cell": {"a": 4.92, "b": 10.367, "c": 14.135}, "sites": [["Cs", "4a", 0.0335, 0.0838, 0.2477], ["H", "4a", 0.0287, 0.6978, 0.7886], ["Si", "4a", 0.0197, 0.9165, 0.5089], ["Si", "4a", 0.0248, 0.6482, 0.6079], ["Si", "4a", 0.1099, 0.2045, 0.556], ["O", "4a", 0.0235, 0.2629, 0.6565], ["O", "4a", 0.0554, 0.8038, 0.5869], ["O", "4a", 0.0828, 0.7497, 0.0311], ["O", "4a", 0.101, 0.6156, 0.7129], ["O", "4a", 0.1065, 0.0476, 0.562], ["O", "4a", 0.2088, 0.5739, 0.5274], ["O", "4a", 0.2092, 0.8901, 0.4173]], "relaxed_in": "r²SCAN", "starting_structure": "a measured one from the Crystallography Open Database"}, "values": {"refractive_index_at_long_wavelengths": 1.53, "electronic_permittivity": 2.33, "refractive_index_at_589_nm": 1.54, "refractive_index_at_589_nm_by_polarisation": {"along a": 1.53, "along b": 1.53, "along c": 1.55}, "birefringence_at_long_wavelengths": 0.022, "birefringence_at_589_nm": 0.023, "abbe_number": 79, "onset_of_direct_absorption_at_1_per_μm_eV": 7.24, "onset_above_band_gap_eV": 0.6, "onset_of_direct_absorption_at_10_per_μm_eV": 8.79, "direct_absorption_at_589_nm_per_μm": 0, "efficiency_of_an_ideal_solar_cell_0.5_μm_thick_by_direct_absorption_percent": 0.0}, "ground_state": {"method": "r²SCAN", "program": "dft", "energy_above_hull_meV_per_atom": 0, "magnetic_order": "none"}, "notes_on_the_results": {"notes": ["Every transition is moved up by 1.07 eV, which makes the least direct gap 6.67 eV, as in HSE06. The band gap in HSE06 is 6.64 eV, and without phonons nothing is absorbed between the two.", "The transition across r²SCAN's least direct gap, at Γ, is weak: its Kane energy 2|p|²/m is 0.19 eV, as a mean over polarisations (0.00 along a, 0.40 along b and 0.17 along c). That is summed over the 3 transitions within about 0.03 eV of the lowest. The first transition at that point whose mean Kane energy is 1 eV or more lies 1.61 eV higher.", "Direct absorption that is under 1 per μm, but can still matter in a thick piece, begins at the least direct gap of 6.67 eV.", "Some polarisation reaches 1 per μm at 6.97 eV, and at 7.74 eV all of them do, a spread of 0.77 eV. By axis, it is first reached at 7.21 eV along a, 6.97 eV along b and 7.74 eV along c."]}, "run_times": {"this_property": ["HSE06 single point with band energies (48 atoms, 8 k-points, bands at 4 k-points): 48 s on 32 vCPUs (AMD EPYC).", "r²SCAN single point with independent-particle optics, 2 runs (48 atoms, 30 k-points): 49 s (1 k-point for the optics, 102 empty bands) and 15 min (161 empty bands) on 16 vCPUs (AMD EPYC).", "Together these used 4.7 vCPU-hours."]}}